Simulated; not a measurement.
{"formula": "Zr11Fe4Zn9", "space_group": "Cmmm", "property": "Bader charges", "method": {"name": "r²SCAN, with Bader's analysis of the density", "program": "our DFT code", "known_error": "In our tests on over 100 crystals, our DFT code's and VASP's mean charges of an element differed by 0.01 e in the median, and by about 0.3 e at most, in perchlorates, where our DFT code's match a calculation with all the electrons."}, "notes": ["Sites are numbered by element in the order of the structure's list, and are given only where an element's atoms differ by 0.05 e or more.", "A Bader charge is not an oxidation state: in a salt it's usually smaller, and in an alloy it also counts how the atoms share the space.", "Our own script averages the atoms' charges, and gives any maximum of the density on a bond between two like atoms of a non-metal or metalloid to those atoms.", "Electrons between the atoms, as in an electride, count as an atom's unless the density has a maximum there.", "The remaining notes are on the crystal's structure and ground state.", "r²SCAN puts the magnetic metals Cr, Fe and Co too low in energy beside many of their compounds, so one that has been made can seem unstable, most of all where that element is among its competing phases.", "r²SCAN can give a metal moments that are too large, or that the real one lacks, and can choose the wrong order."], "values": {"mean_charges_e": {"Zr": 1.21, "Fe": -1.27, "Zn": -0.91}, "charges_of_unlike_sites_e": {"Zr1": 1.14, "Zr2": 1.34, "Zr3": 1.01, "Zr4": 1.33, "Zr5": 1.19, "Zn1": -0.38, "Zn2": -0.98, "Zn3": -0.98}, "mean_basin_volumes_Å3": {"Zr": 16.1, "Fe": 17.7, "Zn": 19.5}}, "structure": {"cell": {"a": 12.972, "b": 19.614, "c": 3.325}, "sites": [["Zr", "2a", 0, 0, 0], ["Zr", "4g", 0.2937, 0, 0], ["Zr", "4i", 0, 0.1644, 0], ["Zr", "4i", 0, 0.3629, 0], ["Zr", "8p", 0.2435, 0.1683, 0], ["Fe", "8q", 0.1454, 0.4032, 0.5], ["Zn", "2c", 0.5, 0, 0.5], ["Zn", "8q", 0.1066, 0.2623, 0.5], ["Zn", "8q", 0.1415, 0.0716, 0.5]], "relaxed_in": "r²SCAN", "starting_structure": "a calculated one from the Alexandria database"}, "ground_state": {"method": "r²SCAN", "program": "our DFT code", "energy_above_hull_meV_per_atom": 62, "magnetic_order": "ferromagnetic"}, "run_times": {"this_property": ["Our DFT code, r²SCAN single point with Bader charges (24 atoms, 216 k-points, spin-polarised): 2.0 min on 16 vCPUs (AMD EPYC)."]}}